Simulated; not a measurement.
{"formula": "C21H15BrO", "space_group": "P-1", "property": "electric field gradients and quadrupole couplings", "method": {"name": "r²SCAN+rVV10", "program": "dft", "known_error": "In our tests on 74 crystals, 83 quadrupole couplings of various elements lay typically 10% from the measured ones, and within 25% four times in five, though small ones can be far off."}, "notes": ["The gradients are for atoms at rest. Vzz is the tensor's principal value of largest size. A coupling is the size of eQVzz/h, for the isotope's tabulated quadrupole moment Q (Stone, IAEA, INDC(NDS)-0833, 2021). A site's number counts its element's sites in the structure's order.", "Our tests had no ²H. Where water or a CH₃, NH₃ or NH₄ group turns, a measured coupling is an average, and can be far smaller.", "The remaining notes are on the crystal's structure and ground state.", "In a crystal of molecules, the gap in r²SCAN+rVV10 was typically 35 to 45% narrower than by G₀W₀ in our tests."], "caution": "Some of these results are doubtful; see the notes after them.", "structure": {"cell": {"a": 8.778, "b": 9.193, "c": 10.295, "alpha": 72.41, "beta": 78.46, "gamma": 76.38}, "sites": [["C", "2i", 0.0092, 0.2126, 0.3374], ["C", "2i", 0.0319, 0.3026, 0.0886], ["C", "2i", 0.0546, 0.7024, 0.7819], ["C", "2i", 0.0429, 0.1816, 0.766], ["C", "2i", 0.1265, 0.2968, 0.686], ["C", "2i", 0.1254, 0.0348, 0.8245], ["C", "2i", 0.1625, 0.125, 0.3278], ["C", "2i", 0.1852, 0.2172, 0.078], ["C", "2i", 0.2404, 0.0341, 0.4461], ["C", "2i", 0.2483, 0.1271, 0.1967], ["C", "2i", 0.291, 0.2657, 0.6677], ["C", "2i", 0.29, 0.0028, 0.8038], ["C", "2i", 0.2977, 0.5336, 0.3316], ["C", "2i", 0.3185, 0.5287, 0.1955], ["C", "2i", 0.3352, 0.6563, 0.3645], ["C", "2i", 0.3775, 0.6474, 0.0919], ["C", "2i", 0.374, 0.1192, 0.7274], ["C", "2i", 0.3748, 0.9324, 0.4301], ["C", "2i", 0.3937, 0.7755, 0.2607], ["C", "2i", 0.4146, 0.7698, 0.1243], ["C", "2i", 0.4454, 0.9093, 0.2901], ["H", "2i", 0.0203, 0.6316, 1.0036], ["H", "2i", 0.0588, 0.7893, 0.562], ["H", "2i", 0.0853, 0.7941, 0.2165], ["H", "2i", 0.0633, 0.4123, 0.6407], ["H", "2i", 0.0612, 0.9448, 0.8873], ["H", "2i", 0.1879, 0.0498, 0.5469], ["H", "2i", 0.254, 0.2187, 0.9779], ["H", "2i", 0.2512, 0.4415, 0.4123], ["H", "2i", 0.2887, 0.4333, 0.1702], ["H", "2i", 0.3188, 0.6587, 0.4712], ["H", "2i", 0.3556, 0.3574, 0.6098], ["H", "2i", 0.3529, 0.8879, 0.8485], ["H", "2i", 0.3947, 0.6438, -0.0144], ["H", "2i", 0.4359, 0.8628, 0.5166], ["H", "2i", 0.4601, 0.862, 0.0433], ["O", "2i", 0.4004, 0.0499, 0.1834], ["Br", "2i", 0.2696, 0.5983, 0.7699]], "relaxed_in": "r²SCAN+rVV10", "starting_structure": "a measured one from the Crystallography Open Database"}, "values": {"sites": {"C1": {"Vzz_1e21_V_per_m2": 2.37, "asymmetry": 0.07}, "C2": {"Vzz_1e21_V_per_m2": 2.54, "asymmetry": 0.19}, "C3": {"Vzz_1e21_V_per_m2": -3.18, "asymmetry": 0.93}, "C4": {"Vzz_1e21_V_per_m2": 3.15, "asymmetry": 0.06}, "C5": {"Vzz_1e21_V_per_m2": 2.92, "asymmetry": 0.19}, "C6": {"Vzz_1e21_V_per_m2": 3.18, "asymmetry": 0.06}, "C7": {"Vzz_1e21_V_per_m2": 2.18, "asymmetry": 0.09}, "C8": {"Vzz_1e21_V_per_m2": 2.31, "asymmetry": 0.13}, "C9": {"Vzz_1e21_V_per_m2": 2.8, "asymmetry": 0.5}, "C10": {"Vzz_1e21_V_per_m2": -3.44, "asymmetry": 0.24}, "C11": {"Vzz_1e21_V_per_m2": 2.75, "asymmetry": 0.11}, "C12": {"Vzz_1e21_V_per_m2": 2.96, "asymmetry": 0.13}, "C13": {"Vzz_1e21_V_per_m2": 2.99, "asymmetry": 0.13}, "C14": {"Vzz_1e21_V_per_m2": 3.09, "asymmetry": 0.11}, "C15": {"Vzz_1e21_V_per_m2": 2.82, "asymmetry": 0.08}, "C16": {"Vzz_1e21_V_per_m2": 3.16, "asymmetry": 0.07}, "C17": {"Vzz_1e21_V_per_m2": 2.36, "asymmetry": 0.76}, "C18": {"Vzz_1e21_V_per_m2": 2.34, "asymmetry": 0.8}, "C19": {"Vzz_1e21_V_per_m2": 2.48, "asymmetry": 0.62}, "C20": {"Vzz_1e21_V_per_m2": 3.11, "asymmetry": 0.08}, "C21": {"Vzz_1e21_V_per_m2": 3.97, "asymmetry": 0.11}, "H1": {"Vzz_1e21_V_per_m2": 2.87, "asymmetry": 0.06, "isotope": "2H", "quadrupole_coupling_size_MHz": 0.198, "highest_NQR_line_MHz": 0.152}, "H2": {"Vzz_1e21_V_per_m2": 2.85, "asymmetry": 0.08, "isotope": "2H", "quadrupole_coupling_size_MHz": 0.197, "highest_NQR_line_MHz": 0.152}, "H3": {"Vzz_1e21_V_per_m2": 2.88, "asymmetry": 0.06, "isotope": "2H", "quadrupole_coupling_size_MHz": 0.199, "highest_NQR_line_MHz": 0.152}, "H4": {"Vzz_1e21_V_per_m2": 2.88, "asymmetry": 0.06, "isotope": "2H", "quadrupole_coupling_size_MHz": 0.199, "highest_NQR_line_MHz": 0.152}, "H5": {"Vzz_1e21_V_per_m2": 2.88, "asymmetry": 0.06, "isotope": "2H", "quadrupole_coupling_size_MHz": 0.199, "highest_NQR_line_MHz": 0.152}, "H6": {"Vzz_1e21_V_per_m2": 2.81, "asymmetry": 0.06, "isotope": "2H", "quadrupole_coupling_size_MHz": 0.194, "highest_NQR_line_MHz": 0.149}, "H7": {"Vzz_1e21_V_per_m2": 2.86, "asymmetry": 0.07, "isotope": "2H", "quadrupole_coupling_size_MHz": 0.198, "highest_NQR_line_MHz": 0.152}, "H8": {"Vzz_1e21_V_per_m2": 2.88, "asymmetry": 0.06, "isotope": "2H", "quadrupole_coupling_size_MHz": 0.199, "highest_NQR_line_MHz": 0.152}, "H9": {"Vzz_1e21_V_per_m2": 2.85, "asymmetry": 0.06, "isotope": "2H", "quadrupole_coupling_size_MHz": 0.197, "highest_NQR_line_MHz": 0.15}, "H10": {"Vzz_1e21_V_per_m2": 2.82, "asymmetry": 0.06, "isotope": "2H", "quadrupole_coupling_size_MHz": 0.195, "highest_NQR_line_MHz": 0.149}, "H11": {"Vzz_1e21_V_per_m2": 2.87, "asymmetry": 0.07, "isotope": "2H", "quadrupole_coupling_size_MHz": 0.198, "highest_NQR_line_MHz": 0.152}, "H12": {"Vzz_1e21_V_per_m2": 2.95, "asymmetry": 0.05, "isotope": "2H", "quadrupole_coupling_size_MHz": 0.204, "highest_NQR_line_MHz": 0.155}, "H13": {"Vzz_1e21_V_per_m2": 2.85, "asymmetry": 0.06, "isotope": "2H", "quadrupole_coupling_size_MHz": 0.197, "highest_NQR_line_MHz": 0.151}, "H14": {"Vzz_1e21_V_per_m2": 2.86, "asymmetry": 0.07, "isotope": "2H", "quadrupole_coupling_size_MHz": 0.198, "highest_NQR_line_MHz": 0.152}, "H15": {"Vzz_1e21_V_per_m2": 2.82, "asymmetry": 0.06, "isotope": "2H", "quadrupole_coupling_size_MHz": 0.195, "highest_NQR_line_MHz": 0.149}, "O": {"Vzz_1e21_V_per_m2": 17.5, "asymmetry": 0.79, "isotope": "17O", "quadrupole_coupling_size_MHz": 10.8, "highest_NQR_line_MHz": 2.96}, "Br": {"Vzz_1e21_V_per_m2": 73.9, "asymmetry": 0.04, "Vzz_axis": "towards a neighbouring C", "isotope": "79Br", "quadrupole_coupling_size_MHz": 551, "highest_NQR_line_MHz": 276}}}, "ground_state": {"method": "r²SCAN+rVV10", "program": "dft", "energy_above_hull_meV_per_atom": 208, "magnetic_order": "none"}, "notes_on_the_results": {"notes": ["By Löwdin's projections, Br's p orbital along the axis of Vzz holds 1.20 electrons, and the two across it 1.94 each on average. These counts move charge from anions to cations, so they compare only between sites with like neighbours, and to about 0.03 electron. In our tests such counts followed large changes of a gradient, but not always those of about 10%.", "Where the asymmetry is near 1, Vzz's sign and axis say little.", "The remaining notes are on the crystal's structure and ground state.", "Its volume ends 7% smaller than in the measured structure from which it began. The calculation leaves out thermal and zero-point expansion."]}, "run_times": {"this_property": ["r²SCAN+rVV10 single point with electric field gradients (76 atoms, 60 k-points): 50 s on 16 vCPUs (Intel Xeon).", "r²SCAN+rVV10 single point (76 atoms, 60 k-points): 70 s on 16 vCPUs (Intel Xeon).", "Together these used 32 vCPU-minutes."]}}